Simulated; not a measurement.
{"film": "amorphous In–Ga–Zn oxide (In:Ga:Zn = 1:4:1)", "defect": "one added H", "series": "Added H atoms in amorphous In–Ga–Zn oxide (In:Ga:Zn = 1:4:1), from site to site", "method": "Plane-wave PAW DFT in our DFT code, at the one k-point (¼, ¼, ¼) and at the film's own fixed lattice. r²SCAN found the structures, with the middle of a smooth cutoff at 330 eV in the searches and then at 540 eV. HSE06, DD-PBE0 and HISS are single points at those structures, at 510 eV. DD-PBE0 has 1/ε∞ = 0.294 of exact exchange, by the film's calculated ε∞, and HISS is a double range-separated hybrid. An even number of electrons was relaxed without spin, and then tested for a lower magnetic state in r²SCAN, but in the hybrids only at saddles with a narrow gap. \"HSE06, relaxed\" is no single point, but has each structure converged again in HSE06. At each charge DFT relaxed starting structures about the site, and for a full shell that stayed there a learned potential proposed more. The lowest form at the site was taken, which needn't be the lowest in the cell. Where hops were searched, it then settled, step by step, into any lower minimum that it reaches with its electrons kept, either over less than 0.2 eV or, if that minimum is no hop away, by a way no higher than its lowest hop. Values are for the settled form unless they say otherwise. H was searched throughout one sphere, of radius 3.5 Å about an O, so its forms lie at different places. At +1 it's a hydroxyl. At −1 it was searched as H⁻ on metal, and separately as a hydroxyl beside two electrons that metals trap within 4.2 Å of the H, and a level takes the lower of those in each method unless it says otherwise. That second search mostly began by drawing two metals together as the O between them made way. It had no learned potential, hops or settling, so how fast its form arises is unknown, and charge 0 wasn't started from it. A hop moves an O or H by over 1.5 Å to another site, or changes what an H is bonded to. It keeps any trapped electrons at every minimum and saddle on its way, and in r²SCAN has a barrier back of at least 0.15 eV. Its barrier is r²SCAN's highest saddle over the start, with no zero-point energy or correction for images. Where it has several, those within 0.1 eV of that one were tested too, and some lower ones, as where its prefactor is large. Its rate adds the waiting time over any of them that lengthens the wait by a quarter or more in some method. An untested one may still be the slowest. A rate is along that one way, and counts no time in any minimum but the start. A hop's end may fall further. A single hop may be undone, so these aren't the activation energies of diffusion. Climbing-image nudged elastic bands (NEBs) ran towards the likeliest neighbouring minima. A saddle was sought at each hump, and any that converged was relaxed down both sides, until saddles, or NEBs with no hump, joined the two ends, or a few rounds had run. The lowest hops found are given, with each sort of end in turn. Rates are from harmonic transition-state theory with quantum modes and no thermal expansion, times Skodje and Truhlar's tunnelling factor for a parabolic barrier. A prefactor is one saddle's rate divided by exp(−barrier/kT), so it includes the zero-point energy, which the barrier leaves out. Every method's rate has r²SCAN's prefactor, in which any other mode within 15 cm⁻¹ of zero counts as 15. The modes are the whole cell's, at the lower cutoff. Structures and charges are r²SCAN's. In, Ga and Zn count as bonded to O within 2.65, 2.35 and 2.5 Å, and to H within 2.45, 2.2 and 2.25. A bond to O is broken or made if it passes that by 0.15 Å on both sides. Coordinates are in Å from the O, the vacant site, the H or the middle of two H.", "film's_making": "The film is modelled by 8 cubic, periodic and stoichiometric cells of 174 atoms, with no surface and no hydrogen of their own. A learned potential cooled each from a melt, at 10 K/ps from 1,900 to 700 K, at no pressure. r²SCAN relaxed the cells to zero pressure, though a cube keeps a shear stress of about 1 GPa, and aged them: it put a vacancy (neutral, and +2) or a proton at each O, or a hydride beside each metal atom, relaxed, undid that and relaxed again, and kept any form that was over 0.04 eV lower with no O–O or metal–metal bond. A wider search can still find lower ones. A sputtered or ALD film isn't made so, and its structure may differ.", "known_errors": "At 34 sites r²SCAN's search was repeated with twice the effort and another seed. Of their 50 lowest barriers, 37 stayed within 0.05 eV. The rest moved by a median of 24%, and three several-fold, mostly as the defect began in another form. At the full cutoff and with opposite finite differences, 12 hops' r²SCAN prefactors moved by 0.08 of a decade (root mean square; 20%), but the harmonic approximation itself wasn't tested. Converged again in cells eight times as large, in r²SCAN at the lower cutoff, 61 barriers moved by 0.10 eV (root mean square; 12% of their mean), and most where the defect rearranges the film widely. Nine more had saddles whose filled level lay over r²SCAN's conduction edge or within 0.3 eV of it, and at least four of those ionised. Even with their electrons kept at the defect, the nine fell by 25% on average (17% in HSE06 at those structures), and two by over 75%. At the same structures, 31 r²SCAN barriers differed in VASP by 0.05 eV (root mean square; 6%). Against the RPA at the same structures, 36 barriers of defects with H were on average 12% lower in r²SCAN, and 7 to 8% in HSE06 and DD-PBE0, while HISS's scattered by 12%. For 24 of bare vacancies, the root mean square difference was 5% in HSE06 and DD-PBE0, 10% in r²SCAN and 14% in HISS. ", "lab_check": "We found no measurement of single hops in a film, or of H⁻'s, so only H⁺'s long-range diffusion was tested. For H⁺ in crystalline In₂O₃, HSE06's diffusivity at 450 °C was 6 times the measured one, within our bar of 30 times, but its activation energy was 44% (0.21 eV) too high, which misses our bar of 25%. In amorphous InGaZnO₄, HSE06's diffusivity (a geometric mean of eight cells) was off from four measured ones by a factor of 12 (from the logarithms' root mean square), within the bar of 30, being about 12 times too low at 100 °C and 19 times too high at 400. Its activation energy was 54% (0.44 eV) over the slope through those four, which misses the bar of 25%, and the other methods' were 46 to 68% over. The search was widened after the first comparison, in which HSE06 had a factor of 14 and 61%. The four are from one study, by way of a later paper's figure, of films rich in H whose ratio we took to be 1:1:1, and don't lie on one line: deuterium's slope up to 200 °C is 0.89 eV, and H's from 300 °C is 1.29. In crystalline ZnO, where we set no bar as measured slopes disagree, HSE06's diffusivity at 300 °C was about 85 times two measured ones, which traps may lower. Models of films' anneals and transistors' drift that were built on like calculations have missed their tests against measurements.", "cell": {"atoms": "In12 Ga48 Zn12 O102", "side_Å": 12.86, "film's_density_g/cm³": 5.53}, "site": "cell 5, site 133, an O that was chosen at random, apart from its cell's others", "charges": [{"charge": "+1", "start": {"hydrogen_is": "a hydroxyl", "hydrogen": [{"nearest_O_Å": 0.993, "next_O_Å": 1.61, "between_those_O_Å": 2.59, "nearest_O's_metals": "Ga at 1.84 Å (5 O), Zn at 1.93 Å (4 O)", "Bader_charge_e": 0.64}]}, "search": "17 relaxations at neighbouring places, 28 NEBs and 29 saddles", "hops": [{"hop": "the proton moves to another O", "saddles_on_the_way": 2, "at_the_highest": "H turns on its O", "H_moves_Å": [3.01], "film's_change": {"furthest_move": "Zn by 0.97 Å", "move_over_0.5_Å": "1 Zn and 2 O", "bonds_broken": "2 Zn–O", "bonds_made": "2 Zn–O"}, "saddle": {"its_unstable_mode_moves_most": "H", "hydrogen": [{"nearest_O_Å": 0.966, "next_O_Å": 2.26, "between_those_O_Å": 3.21, "nearest_O's_metals": "Ga at 1.96 Å (4 O), Ga at 1.99 Å (5 O)", "Bader_charge_e": 0.55}], "atoms_within_3.5_Å_of_the_moving_H_xyz": "H 0.00 0.00 0.00; O 0.00 0.83 -0.50; Zn -1.81 -1.19 0.62; O 0.15 -2.15 0.70; Ga 1.66 0.60 -1.51; Ga -1.88 1.48 -0.66; O -2.31 0.69 0.99; O -1.78 -1.34 -1.36; O 1.88 -1.23 -1.61; Ga 1.01 -1.65 2.24; O 2.76 1.31 -0.21; Ga 1.30 -2.70 -0.68; O 2.70 -1.03 1.65; Ga 2.99 0.77 1.51; O 0.20 -0.57 3.43", "imaginary_wavenumber_cm⁻¹": 226}, "end": {"hydrogen_is": "a hydroxyl", "hydrogen": [{"nearest_O_Å": 0.968, "next_O_Å": 2.45, "between_those_O_Å": 2.77, "nearest_O's_metals": "Ga at 1.96 Å (4 O), Ga at 2.06 Å (5 O), Zn at 2.50 Å (5 O)", "Bader_charge_e": 0.57}]}, "end_over_the_start_eV": {"r²SCAN": 0.46, "HSE06": 0.52, "DD-PBE0": 0.54, "HISS": 0.62, "HSE06, relaxed": 0.52}, "barrier_eV": {"r²SCAN": 0.85, "HSE06": 0.94, "DD-PBE0": 0.96, "HISS": 1.05, "HSE06, relaxed": 0.94}, "barrier's_range_across_methods": {"eV": 0.2, "percent_of_their_mean": 21}, "zero-point_change_eV": -0.04, "rates": {"100 °C": {"prefactor_THz": 39.0, "log10_of_the_rate_per_second": {"r²SCAN": 2.1, "HSE06": 0.9, "DD-PBE0": 0.6, "HISS": -0.6, "HSE06, relaxed": 0.9}, "range_in_decades": 2.7, "H's_rate_over_D's": 1.1}, "250 °C": {"prefactor_THz": 39.0, "log10_of_the_rate_per_second": {"r²SCAN": 5.4, "HSE06": 4.6, "DD-PBE0": 4.4, "HISS": 3.4, "HSE06, relaxed": 4.6}, "range_in_decades": 1.9, "H's_rate_over_D's": 1.1}, "400 °C": {"prefactor_THz": 41.0, "log10_of_the_rate_per_second": {"r²SCAN": 7.2, "HSE06": 6.6, "DD-PBE0": 6.4, "HISS": 5.7, "HSE06, relaxed": 6.6}, "range_in_decades": 1.5, "H's_rate_over_D's": 1.2}}}, {"hop": "the proton moves to another O", "saddles_on_the_way": 1, "H_moves_Å": [2.55], "film's_change": {"furthest_move": "Zn by 0.99 Å", "move_over_0.5_Å": "1 Zn, 3 O and 1 Ga", "bonds_broken": "1 Ga–O and 3 Zn–O", "bonds_made": "2 Zn–O"}, "saddle": {"its_unstable_mode_moves_most": "H", "hydrogen": [{"nearest_O_Å": 1.271, "next_O_Å": 1.27, "between_those_O_Å": 2.54, "nearest_O's_metals": "Ga at 1.85 Å (4 O), Ga at 1.96 Å (5 O)", "Bader_charge_e": 0.61}], "atoms_within_3.5_Å_of_the_moving_H_xyz": "H 0.00 0.00 0.00; O -0.94 0.86 0.08; O 0.84 -0.95 0.11; O 1.18 1.96 -0.66; Ga -2.10 -0.04 1.21; Ga -0.28 -2.47 0.25; Ga 1.51 1.84 1.16; O -1.55 -1.92 -1.00; O -1.36 -1.71 1.66; Zn 1.57 -0.71 2.14; O 0.51 1.03 2.50; Ga -0.72 2.57 -0.85; Zn 1.72 -1.73 -1.57; Zn 0.35 0.89 -3.10; O 0.50 -1.03 -3.05; O 2.91 0.69 1.44", "imaginary_wavenumber_cm⁻¹": 1269}, "end": {"hydrogen_is": "a hydroxyl", "hydrogen": [{"nearest_O_Å": 0.978, "next_O_Å": 2.13, "between_those_O_Å": 2.55, "nearest_O's_metals": "Ga at 1.90 Å (4 O), Ga at 1.99 Å (5 O)", "Bader_charge_e": 0.61}]}, "end_over_the_start_eV": {"r²SCAN": 0.7, "HSE06": 0.73, "DD-PBE0": 0.73, "HISS": 0.76, "HSE06, relaxed": 0.72}, "barrier_eV": {"r²SCAN": 1.2, "HSE06": 1.26, "DD-PBE0": 1.29, "HISS": 1.38, "HSE06, relaxed": 1.26}, "barrier's_range_across_methods": {"eV": 0.18, "percent_of_their_mean": 14}, "zero-point_change_eV": -0.11, "rates": {"100 °C": {"prefactor_THz": 390.0, "log10_of_the_rate_per_second": {"r²SCAN": -1.6, "HSE06": -2.4, "DD-PBE0": -2.8, "HISS": -4.1, "HSE06, relaxed": -2.4}, "range_in_decades": 2.5, "H's_rate_over_D's": 6.4}, "250 °C": {"prefactor_THz": 79.0, "log10_of_the_rate_per_second": {"r²SCAN": 2.4, "HSE06": 1.8, "DD-PBE0": 1.5, "HISS": 0.6, "HSE06, relaxed": 1.8}, "range_in_decades": 1.8, "H's_rate_over_D's": 3.2}, "400 °C": {"prefactor_THz": 39.0, "log10_of_the_rate_per_second": {"r²SCAN": 4.6, "HSE06": 4.2, "DD-PBE0": 3.9, "HISS": 3.3, "HSE06, relaxed": 4.2}, "range_in_decades": 1.4, "H's_rate_over_D's": 2.4}}}, {"hop": "the proton moves to another O", "saddles_on_the_way": 2, "H_moves_Å": [2.22], "film's_change": {"furthest_move": "Ga by 1.32 Å", "move_over_0.5_Å": "1 Ga, 2 O and 3 Zn", "bonds_broken": "1 Ga–O and 2 Zn–O", "bonds_made": "1 Ga–O and 3 Zn–O"}, "saddle": {"its_unstable_mode_moves_most": "H", "hydrogen": [{"nearest_O_Å": 1.218, "next_O_Å": 1.26, "between_those_O_Å": 2.39, "nearest_O's_metals": "Ga at 1.86 Å (5 O), Zn at 2.08 Å (4 O), Zn at 2.11 Å (5 O)", "Bader_charge_e": 0.62}], "atoms_within_3.5_Å_of_the_moving_H_xyz": "H 0.00 0.00 0.00; O 0.47 -0.52 1.00; O -0.23 -0.06 -1.24; Zn 1.35 -1.38 -0.68; Ga -0.82 -1.84 1.23; O 0.48 2.59 0.12; O -2.16 -1.59 -0.01; Ga -1.90 -0.83 -1.75; Zn -0.23 1.45 -2.43; O 0.26 -2.97 -0.37; O -1.68 2.16 1.38; Zn 1.02 -0.03 2.97; Ga 0.54 2.43 1.96; O -1.90 -0.92 2.57; O 2.15 1.45 2.25; O 2.91 -0.94 -1.60; Ga -2.63 0.79 2.13", "imaginary_wavenumber_cm⁻¹": 1102}, "end": {"hydrogen_is": "a hydroxyl", "hydrogen": [{"nearest_O_Å": 0.978, "next_O_Å": 1.96, "between_those_O_Å": 2.73, "nearest_O's_metals": "Zn at 1.92 Å (5 O), Ga at 1.92 Å (5 O)", "Bader_charge_e": 0.62}]}, "end_over_the_start_eV": {"r²SCAN": 0.9, "HSE06": 1.02, "DD-PBE0": 1.05, "HISS": 1.15, "HSE06, relaxed": 1.01}, "barrier_eV": {"r²SCAN": 1.34, "HSE06": 1.45, "DD-PBE0": 1.5, "HISS": 1.65, "HSE06, relaxed": 1.45}, "barrier's_range_across_methods": {"eV": 0.31, "percent_of_their_mean": 21}, "zero-point_change_eV": -0.15, "other_saddles_that_slow_it": [{"over_r²SCAN's_highest_eV": {"r²SCAN": -0.17, "HSE06": -0.21, "DD-PBE0": -0.24, "HISS": -0.34}, "imaginary_wavenumber_cm⁻¹": 93, "zero-point_change_eV": -0.01, "prefactor_THz": {"100 °C": 14.0, "250 °C": 16.0, "400 °C": 18.0}}], "rates": {"100 °C": {"prefactor_THz": 2100.0, "log10_of_the_rate_per_second": {"r²SCAN": -3.0, "HSE06": -4.3, "DD-PBE0": -5.0, "HISS": -7.0, "HSE06, relaxed": -4.3}, "range_in_decades": 4.0, "H's_rate_over_D's": 3.0}, "250 °C": {"prefactor_THz": 480.0, "log10_of_the_rate_per_second": {"r²SCAN": 1.6, "HSE06": 0.6, "DD-PBE0": 0.2, "HISS": -1.2, "HSE06, relaxed": 0.6}, "range_in_decades": 2.8, "H's_rate_over_D's": 2.0}, "400 °C": {"prefactor_THz": 240.0, "log10_of_the_rate_per_second": {"r²SCAN": 4.1, "HSE06": 3.4, "DD-PBE0": 3.1, "HISS": 2.0, "HSE06, relaxed": 3.4}, "range_in_decades": 2.1, "H's_rate_over_D's": 1.7}}, "notes": ["Its rates, and H's over D's (in r²SCAN), count the other saddle given too, while the barrier and the prefactor beside them are those of r²SCAN's highest alone. A height over it is from single points at both saddles, as the search left them, with spin tested only at a narrow gap. Relaxed HSE06 takes HSE06's."]}]}, {"charge": "−1", "start": {"hydrogen_is": "H on metal", "hydrogen": [{"nearest_O_Å": 2.492, "its_metals": "Ga at 1.66 Å (5 O), Zn at 1.84 Å (4 O)", "Bader_charge_e": -0.46}]}, "search": "22 relaxations at neighbouring places, 12 NEBs and 18 saddles", "ionising": "It can give electrons to the conduction band, as it becomes a hydroxyl. In r²SCAN the lowest such way found has its top 1.37 eV over the start. That is only an upper bound, and has no rate, since the band lies well over its true edge at this k-point.", "hops": [{"hop": "H moves among the metals", "saddles_on_the_way": 1, "H_moves_Å": [3.23], "film's_change": {"furthest_move": "O by 0.53 Å", "move_over_0.5_Å": "1 O"}, "saddle": {"its_unstable_mode_moves_most": "H", "hydrogen": [{"nearest_O_Å": 2.314, "its_metals": "Zn at 1.59 Å (4 O), Zn at 1.77 Å (4 O)", "Bader_charge_e": -0.39}], "atoms_within_3.5_Å_of_the_moving_H_xyz": "H 0.00 0.00 0.00; Zn -0.44 0.72 -1.34; Zn 0.80 -1.58 0.00; O 0.31 2.09 0.94; O -0.40 -1.65 -1.71; O 0.41 -1.44 1.92; O 1.46 1.57 -1.79; Ga 1.73 2.41 -0.14; O -1.58 2.26 -1.12; O -2.35 -1.86 0.62; Ga -2.29 -1.65 -1.24; O 2.55 -1.58 -0.85; O -1.85 1.39 2.11; Ga -1.61 2.62 0.72; Ga 2.69 0.09 -1.71; Ga 0.28 1.66 2.73; O 3.04 1.12 0.17; Ga -1.05 -2.50 1.84", "imaginary_wavenumber_cm⁻¹": 71}, "end": {"hydrogen_is": "H on metal", "hydrogen": [{"nearest_O_Å": 2.302, "its_metals": "Zn at 1.77 Å (4 O), Zn at 1.80 Å (4 O), Ga at 1.81 Å (5 O)", "Bader_charge_e": -0.48}]}, "end_over_the_start_eV": {"r²SCAN": 0.63, "HSE06": 0.62, "DD-PBE0": 0.62, "HISS": 0.64, "HSE06, relaxed": 0.61}, "barrier_eV": {"r²SCAN": 0.81, "HSE06": 0.85, "DD-PBE0": 0.86, "HISS": 0.88, "HSE06, relaxed": 0.85}, "barrier's_range_across_methods": {"eV": 0.07, "percent_of_their_mean": 9}, "zero-point_change_eV": 0.0, "rates": {"100 °C": {"prefactor_THz": 3.3, "log10_of_the_rate_per_second": {"r²SCAN": 1.6, "HSE06": 1.0, "DD-PBE0": 0.9, "HISS": 0.6, "HSE06, relaxed": 1.0}, "range_in_decades": 1.0, "H's_rate_over_D's": 1.1}, "250 °C": {"prefactor_THz": 3.6, "log10_of_the_rate_per_second": {"r²SCAN": 4.8, "HSE06": 4.3, "DD-PBE0": 4.2, "HISS": 4.1, "HSE06, relaxed": 4.3}, "range_in_decades": 0.7, "H's_rate_over_D's": 1.1}, "400 °C": {"prefactor_THz": 3.8, "log10_of_the_rate_per_second": {"r²SCAN": 6.5, "HSE06": 6.2, "DD-PBE0": 6.1, "HISS": 6.0, "HSE06, relaxed": 6.2}, "range_in_decades": 0.6, "H's_rate_over_D's": 1.1}}}, {"hop": "H moves among the metals", "saddles_on_the_way": 1, "H_moves_Å": [2.89], "film's_change": {"furthest_move": "O by 1.42 Å", "move_over_0.5_Å": "3 O", "bonds_broken": "1 Ga–O", "bonds_made": "1 Ga–O and 2 Zn–O"}, "saddle": {"its_unstable_mode_moves_most": "H", "hydrogen": [{"nearest_O_Å": 2.277, "its_metals": "Ga at 1.75 Å (4 O), Ga at 1.77 Å (5 O)", "Bader_charge_e": -0.5}], "atoms_within_3.5_Å_of_the_moving_H_xyz": "H 0.00 0.00 0.00; Ga -0.54 1.07 -1.28; Ga 1.29 -1.03 -0.62; O -0.82 2.11 0.25; Ga -0.61 -1.75 1.39; O 0.93 0.26 -2.11; O -0.36 -2.23 -0.57; O 1.32 -1.49 1.24; O -0.76 0.04 2.44; Ga -1.71 1.48 1.73; O -2.00 0.24 -2.10; In -1.96 -1.87 -1.89; O 3.27 -0.38 -0.72; O -2.51 -1.84 1.32; O 1.91 2.84 -0.54", "imaginary_wavenumber_cm⁻¹": 105}, "end": {"hydrogen_is": "H on metal", "hydrogen": [{"nearest_O_Å": 2.309, "its_metals": "Ga at 1.72 Å (4 O), Ga at 1.90 Å (5 O)", "Bader_charge_e": -0.52}]}, "end_over_the_start_eV": {"r²SCAN": 0.84, "HSE06": 0.91, "DD-PBE0": 0.95, "HISS": 1.1, "HSE06, relaxed": 0.9}, "barrier_eV": {"r²SCAN": 1.23, "HSE06": 1.23, "DD-PBE0": 1.26, "HISS": 1.34, "HSE06, relaxed": 1.23}, "barrier's_range_across_methods": {"eV": 0.11, "percent_of_their_mean": 9}, "zero-point_change_eV": -0.01, "rates": {"100 °C": {"prefactor_THz": 3.7, "log10_of_the_rate_per_second": {"r²SCAN": -4.1, "HSE06": -4.1, "DD-PBE0": -4.4, "HISS": -5.5, "HSE06, relaxed": -4.1}, "range_in_decades": 1.4, "H's_rate_over_D's": 1.0}, "250 °C": {"prefactor_THz": 3.6, "log10_of_the_rate_per_second": {"r²SCAN": 0.7, "HSE06": 0.7, "DD-PBE0": 0.5, "HISS": -0.3, "HSE06, relaxed": 0.7}, "range_in_decades": 1.0, "H's_rate_over_D's": 1.0}, "400 °C": {"prefactor_THz": 3.6, "log10_of_the_rate_per_second": {"r²SCAN": 3.3, "HSE06": 3.3, "DD-PBE0": 3.2, "HISS": 2.5, "HSE06, relaxed": 3.3}, "range_in_decades": 0.8, "H's_rate_over_D's": 1.0}}}]}], "note_on_the_runs": "A run of rough relaxations has up to four, with the time of all and the steps of the longest.", "run_times": ["rough r²SCAN relaxations of a search, in our DFT code, 11 runs (175 atoms): 174 to 910 s each on 4 vCPUs (AMD EPYC, Intel Xeon).", "rough r²SCAN bands, with their saddles and descents, in our DFT code, 28 runs (175 atoms): 192 to 5,260 s each on 8 vCPUs (AMD EPYC, Intel Xeon).", "rough r²SCAN bands, with their saddles and descents, in our DFT code, 12 runs (175 atoms): 191 to 3,238 s each on 4 vCPUs (AMD EPYC, Intel Xeon).", "r²SCAN saddle search and single point, in our DFT code, 6 runs (175 atoms): 191 to 938 s each on 8 vCPUs (AMD EPYC, Intel Xeon).", "single points in HSE06, DD-PBE0, HISS, with the search for lower states, in our DFT code, 10 runs (175 atoms): 43 to 58 s each on one H100.", "HSE06 saddle search and single point, in our DFT code, 5 runs (175 atoms): 27 to 49 s each on one H100.", "r²SCAN relaxation and single point, in our DFT code, 5 runs (175 atoms): 169 to 503 s each on 8 vCPUs (AMD EPYC, Intel Xeon).", "HSE06 relaxation and single point, in our DFT code, 5 runs (175 atoms): 23 to 29 s each on one H100.", "the whole cell's rough r²SCAN force constants, by finite differences, in our DFT code, 8 runs (175 atoms): 194 to 237 s each on one H100.", "single points in r²SCAN, HSE06, DD-PBE0, HISS, with the search for lower states, in our DFT code, 2 runs (175 atoms): 53 s each on one H100."]}